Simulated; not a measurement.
{"series": "Ions by the loss of F from RuF3X, in the gas", "what_changes": "the ligand X", "about": "These values are gathered from the members' own records, and the series may have further members that aren't given here. A pair of members is compared in the methods that have both. The methods disagree on it if two put it in opposite orders, each by more than any stated margin, and it's otherwise too close to tell if one is within that margin. Signs are counted likewise. A percentage is null where the mean size is within the margin. Agreement between methods doesn't show that they're right.", "quantities": [{"quantity": "the threshold at 0 K of dissociative attachment, with the electron on what is lost, in eV", "methods_and_checks": ["A threshold is the least energy that an electron has to bring for the parts at rest, with no barrier or resonance calculated, and a negative one means that the step gives out energy. Single points in PySCF, in a triple-zeta basis with diffuse functions (quadruple zeta for CCSD(T)), on ωB97X-D3(BJ) structures, with a shared spin–orbit shift and, unless the value is vertical, zero-point energy. A member may never have been made. Each ion has the lowest form that any start reached. Other isomers weren't searched for, and may lie lower. Thresholds of attachment aren't checked against measurements."], "members": [{"member": "e⁻ + RuHF3 → RuHF2 + F⁻ (X = H)", "note": "The methods disagree on the spin of RuHF3: the triplet is lower in PBE0-D3(BJ) and r²SCAN-D4, by up to 0.10 eV. The relaxed RuHF3 is taken as the singlet in every method.", "ωB97M-V": -0.14, "PBE0-D3(BJ)": -0.19, "r²SCAN-D4": 0.01, "B2GP-PLYP-D3(BJ)": -0.24, "CCSD(T)": -0.23}, {"member": "e⁻ + RuMeF3 → RuMeF2 + F⁻ (X = Me)", "note": "The singlet of RuMeF3 lies too close to its triplet to be sure of its spin.", "ωB97M-V": -0.09, "PBE0-D3(BJ)": -0.02, "r²SCAN-D4": 0.27, "B2GP-PLYP-D3(BJ)": -0.16, "CCSD(T)": -0.13}, {"member": "e⁻ + RuF4 → RuF3 + F⁻ (X = F)", "ωB97M-V": -0.06, "PBE0-D3(BJ)": 0.24, "r²SCAN-D4": 0.68, "B2GP-PLYP-D3(BJ)": 0.09, "CCSD(T)": 0.16}, {"member": "e⁻ + RuF3Cl → RuF2Cl + F⁻ (X = Cl)", "note": "The singlet of RuF3Cl lies too close to its quintet to be sure of its spin.", "ωB97M-V": -0.36, "PBE0-D3(BJ)": -0.09, "r²SCAN-D4": 0.36, "B2GP-PLYP-D3(BJ)": -0.22, "CCSD(T)": -0.18}, {"member": "e⁻ + RuF3(NH2) → RuF2(NH2) + F⁻ (X = NH2, amido)", "note": "The methods disagree on the spin of RuF2(NH2): the quartet is lower in PBE0-D3(BJ) and r²SCAN-D4, by up to 0.06 eV. The relaxed RuF2(NH2) is taken as the doublet in every method. The singlet of RuF3(NH2) lies too close to its quintet to be sure of its spin. Its own record has more doubts.", "ωB97M-V": 0.0, "PBE0-D3(BJ)": 0.36, "r²SCAN-D4": 0.79, "B2GP-PLYP-D3(BJ)": 0.06, "CCSD(T)": 0.21}, {"member": "e⁻ + RuF3(OH) → RuF2(OH) + F⁻ (X = OH, hydroxo)", "note": "The singlet of RuF3(OH) lies too close to its quintet to be sure of its spin.", "ωB97M-V": -0.03, "PBE0-D3(BJ)": 0.25, "r²SCAN-D4": 0.65, "B2GP-PLYP-D3(BJ)": 0.11, "CCSD(T)": 0.16}], "agreement": {"margin": 0.05, "all methods": {"on_each_member's_sign": {"agree": 0, "disagree": 3, "too_close_to_tell": 3}, "on_each_pair's_order": {"agree": 8, "disagree": 2, "too_close_to_tell": 5}}, "PBE0-D3(BJ) against ωB97M-V": {"on_each_member's_sign": {"agree": 2, "disagree": 1, "too_close_to_tell": 3}, "on_each_pair's_order": {"agree": 10, "disagree": 1, "too_close_to_tell": 4}, "mean_difference": 0.205, "mean_absolute_difference_as_percent_of_the_mean_size": 195.6, "mean_absolute_difference_in_changes_between_members_as_percent_of_their_mean_size": 127.3}, "r²SCAN-D4 against ωB97M-V": {"on_each_member's_sign": {"agree": 0, "disagree": 3, "too_close_to_tell": 3}, "on_each_pair's_order": {"agree": 9, "disagree": 2, "too_close_to_tell": 4}, "mean_difference": 0.573, "mean_absolute_difference_as_percent_of_the_mean_size": 505.9, "mean_absolute_difference_in_changes_between_members_as_percent_of_their_mean_size": 202.8}, "B2GP-PLYP-D3(BJ) against ωB97M-V": {"on_each_member's_sign": {"agree": 3, "disagree": 1, "too_close_to_tell": 2}, "on_each_pair's_order": {"agree": 9, "disagree": 0, "too_close_to_tell": 6}, "mean_difference": 0.0533, "mean_absolute_difference_as_percent_of_the_mean_size": 97.1, "mean_absolute_difference_in_changes_between_members_as_percent_of_their_mean_size": 90.7}, "CCSD(T) against ωB97M-V": {"on_each_member's_sign": {"agree": 3, "disagree": 1, "too_close_to_tell": 2}, "on_each_pair's_order": {"agree": 8, "disagree": 0, "too_close_to_tell": 7}, "mean_difference": 0.112, "mean_absolute_difference_as_percent_of_the_mean_size": 136.8, "mean_absolute_difference_in_changes_between_members_as_percent_of_their_mean_size": 106.9}}}, {"quantity": "the threshold at 0 K of dissociative ionisation, in eV", "methods_and_checks": ["A threshold is the least energy that an electron has to bring for the parts at rest, with no barrier or resonance calculated, and a negative one means that the step gives out energy. Single points in PySCF, in a triple-zeta basis with diffuse functions (quadruple zeta for CCSD(T)), on ωB97X-D3(BJ) structures, with a shared spin–orbit shift and, unless the value is vertical, zero-point energy. A member may never have been made. Each ion has the lowest form that any start reached. Other isomers weren't searched for, and may lie lower. The check that follows covers only the members that are marked as within it. On 16 measured thresholds of dissociative ionisation (of halomethanes, three hydrides and three carbonyls), ωB97M-V is off by a mean of 0.25 eV (2.1%), which passes the limit of 3% that was set beforehand, as do its trends."], "members": [{"member": "e⁻ + RuHF3 → RuHF2⁺ + F + 2 e⁻ (X = H)", "note": "The methods disagree on the spin of RuHF3: the triplet is lower in PBE0-D3(BJ) and r²SCAN-D4, by up to 0.10 eV. The relaxed RuHF3 is taken as the singlet in every method.", "ωB97M-V": 13.77, "PBE0-D3(BJ)": 13.57, "r²SCAN-D4": 13.63, "B2GP-PLYP-D3(BJ)": 13.69, "CCSD(T)": 13.76}, {"member": "e⁻ + RuMeF3 → RuMeF2⁺ + F + 2 e⁻ (X = Me)", "note": "The singlet of RuMeF3 lies too close to its triplet to be sure of its spin. The triplet of RuMeF2⁺ lies too close to its quintet to be sure of its spin.", "ωB97M-V": 13.0, "PBE0-D3(BJ)": 12.75, "r²SCAN-D4": 12.85, "B2GP-PLYP-D3(BJ)": 12.83, "CCSD(T)": 12.85}, {"member": "e⁻ + RuF4 → RuF3⁺ + F + 2 e⁻ (X = F)", "note": "The methods disagree on the spin of RuF3⁺: the quintet is lower in PBE0-D3(BJ) and r²SCAN-D4, by up to 0.10 eV. The relaxed RuF3⁺ is taken as the triplet in every method.", "ωB97M-V": 13.99, "PBE0-D3(BJ)": 14.06, "r²SCAN-D4": 14.31, "B2GP-PLYP-D3(BJ)": 14.03, "CCSD(T)": 14.19}, {"member": "e⁻ + RuF3Cl → RuF2Cl⁺ + F + 2 e⁻ (X = Cl)", "note": "The singlet of RuF3Cl lies too close to its quintet to be sure of its spin. The triplet of RuF2Cl⁺ lies too close to its quintet to be sure of its spin.", "ωB97M-V": 13.43, "PBE0-D3(BJ)": 13.33, "r²SCAN-D4": 13.53, "B2GP-PLYP-D3(BJ)": 13.29, "CCSD(T)": 13.44}, {"member": "e⁻ + RuF3(NH2) → RuF2(NH2)⁺ + F + 2 e⁻ (X = NH2, amido)", "note": "The singlet of RuF3(NH2) lies too close to its quintet to be sure of its spin. The triplet of RuF3(NH2) lies too close to its quintet to be sure of its spin. Its own record has more doubts.", "ωB97M-V": 12.29, "PBE0-D3(BJ)": 12.3, "r²SCAN-D4": 12.53, "B2GP-PLYP-D3(BJ)": 12.5, "CCSD(T)": 12.36}, {"member": "e⁻ + RuF3(OH) → RuF2(OH)⁺ + F + 2 e⁻ (X = OH, hydroxo)", "note": "The singlet of RuF3(OH) lies too close to its quintet to be sure of its spin.", "ωB97M-V": 13.11, "PBE0-D3(BJ)": 13.15, "r²SCAN-D4": 13.37, "B2GP-PLYP-D3(BJ)": 13.1, "CCSD(T)": 13.25}], "agreement": {"margin": 0.05, "all methods": {"on_each_member's_sign": {"agree": 6, "disagree": 0}, "on_each_pair's_order": {"agree": 15, "disagree": 0}}, "PBE0-D3(BJ) against ωB97M-V": {"on_each_member's_sign": {"agree": 6, "disagree": 0}, "on_each_pair's_order": {"agree": 15, "disagree": 0}, "mean_difference": -0.0717, "mean_absolute_difference_as_percent_of_the_mean_size": 0.8, "mean_absolute_difference_in_changes_between_members_as_percent_of_their_mean_size": 21.8}, "r²SCAN-D4 against ωB97M-V": {"on_each_member's_sign": {"agree": 6, "disagree": 0}, "on_each_pair's_order": {"agree": 15, "disagree": 0}, "mean_difference": 0.105, "mean_absolute_difference_as_percent_of_the_mean_size": 1.5, "mean_absolute_difference_in_changes_between_members_as_percent_of_their_mean_size": 33.2}, "B2GP-PLYP-D3(BJ) against ωB97M-V": {"on_each_member's_sign": {"agree": 6, "disagree": 0}, "on_each_pair's_order": {"agree": 15, "disagree": 0}, "mean_difference": -0.025, "mean_absolute_difference_as_percent_of_the_mean_size": 0.8, "mean_absolute_difference_in_changes_between_members_as_percent_of_their_mean_size": 22.6}, "CCSD(T) against ωB97M-V": {"on_each_member's_sign": {"agree": 6, "disagree": 0}, "on_each_pair's_order": {"agree": 15, "disagree": 0}, "mean_difference": 0.0433, "mean_absolute_difference_as_percent_of_the_mean_size": 0.7, "mean_absolute_difference_in_changes_between_members_as_percent_of_their_mean_size": 20.3}}}, {"quantity": "the threshold at 0 K of dissociative attachment, with the electron on what remains, in eV", "methods_and_checks": ["A threshold is the least energy that an electron has to bring for the parts at rest, with no barrier or resonance calculated, and a negative one means that the step gives out energy. Single points in PySCF, in a triple-zeta basis with diffuse functions (quadruple zeta for CCSD(T)), on ωB97X-D3(BJ) structures, with a shared spin–orbit shift and, unless the value is vertical, zero-point energy. A member may never have been made. Each ion has the lowest form that any start reached. Other isomers weren't searched for, and may lie lower. Thresholds of attachment aren't checked against measurements."], "members": [{"member": "e⁻ + RuHF3 → RuHF2⁻ + F (X = H)", "note": "The methods disagree on the spin of RuHF3: the triplet is lower in PBE0-D3(BJ) and r²SCAN-D4, by up to 0.10 eV. The relaxed RuHF3 is taken as the singlet in every method.", "ωB97M-V": 1.17, "PBE0-D3(BJ)": 1.18, "r²SCAN-D4": 1.48, "B2GP-PLYP-D3(BJ)": 1.17, "CCSD(T)": 1.12}, {"member": "e⁻ + RuMeF3 → RuMeF2⁻ + F (X = Me)", "note": "The singlet of RuMeF3 lies too close to its triplet to be sure of its spin.", "ωB97M-V": 1.3, "PBE0-D3(BJ)": 1.45, "r²SCAN-D4": 1.82, "B2GP-PLYP-D3(BJ)": 1.32, "CCSD(T)": 1.3}, {"member": "e⁻ + RuF4 → RuF3⁻ + F (X = F)", "ωB97M-V": 0.29, "PBE0-D3(BJ)": 0.67, "r²SCAN-D4": 1.3, "B2GP-PLYP-D3(BJ)": 0.43, "CCSD(T)": 0.39}, {"member": "e⁻ + RuF3Cl → RuF2Cl⁻ + F (X = Cl)", "note": "CCSD(T) is unsure, since its triples move it by 0.64 eV for this value. The singlet of RuF3Cl lies too close to its quintet to be sure of its spin.", "ωB97M-V": -0.22, "PBE0-D3(BJ)": 0.18, "r²SCAN-D4": 0.82, "B2GP-PLYP-D3(BJ)": -0.01, "CCSD(T)": -0.09}, {"member": "e⁻ + RuF3(NH2) → RuF2(NH2)⁻ + F (X = NH2, amido)", "note": "The singlet of RuF3(NH2) lies too close to its quintet to be sure of its spin. The triplet of RuF3(NH2) lies too close to its quintet to be sure of its spin.", "ωB97M-V": 1.32, "PBE0-D3(BJ)": 1.65, "r²SCAN-D4": 2.12, "B2GP-PLYP-D3(BJ)": 1.41, "CCSD(T)": 1.46}, {"member": "e⁻ + RuF3(OH) → RuF2(OH)⁻ + F (X = OH, hydroxo)", "note": "The singlet of RuF3(OH) lies too close to its quintet to be sure of its spin. The triplet of RuF2(OH)⁻ lies too close to its quintet to be sure of its spin.", "ωB97M-V": 0.89, "PBE0-D3(BJ)": 1.24, "r²SCAN-D4": 1.8, "B2GP-PLYP-D3(BJ)": 1.05, "CCSD(T)": 0.98}], "agreement": {"margin": 0.05, "all methods": {"on_each_member's_sign": {"agree": 5, "disagree": 1}, "on_each_pair's_order": {"agree": 12, "disagree": 1, "too_close_to_tell": 2}}, "PBE0-D3(BJ) against ωB97M-V": {"on_each_member's_sign": {"agree": 5, "disagree": 1}, "on_each_pair's_order": {"agree": 13, "disagree": 1, "too_close_to_tell": 1}, "mean_difference": 0.27, "mean_absolute_difference_as_percent_of_the_mean_size": 31.2, "mean_absolute_difference_in_changes_between_members_as_percent_of_their_mean_size": 24.2}, "r²SCAN-D4 against ωB97M-V": {"on_each_member's_sign": {"agree": 5, "disagree": 1}, "on_each_pair's_order": {"agree": 12, "disagree": 1, "too_close_to_tell": 2}, "mean_difference": 0.765, "mean_absolute_difference_as_percent_of_the_mean_size": 88.4, "mean_absolute_difference_in_changes_between_members_as_percent_of_their_mean_size": 47.5}, "B2GP-PLYP-D3(BJ) against ωB97M-V": {"on_each_member's_sign": {"agree": 5, "disagree": 0, "too_close_to_tell": 1}, "on_each_pair's_order": {"agree": 14, "disagree": 0, "too_close_to_tell": 1}, "mean_difference": 0.103, "mean_absolute_difference_as_percent_of_the_mean_size": 11.9, "mean_absolute_difference_in_changes_between_members_as_percent_of_their_mean_size": 13.8}, "CCSD(T) against ωB97M-V": {"on_each_member's_sign": {"agree": 6, "disagree": 0}, "on_each_pair's_order": {"agree": 14, "disagree": 0, "too_close_to_tell": 1}, "mean_difference": 0.0683, "mean_absolute_difference_as_percent_of_the_mean_size": 9.8, "mean_absolute_difference_in_changes_between_members_as_percent_of_their_mean_size": 12.3}}}]}